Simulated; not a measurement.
{"title": "CH₃* + H* → CH₄(g), at two bonded surface atoms (Ga–CH₃ and N–H) on GaN(10-10), with one Si atom in the nearest like top site that isn't bonded to the site", "sort": "recombinative desorption", "process": "epitaxy on GaN from the vapour, or its doping, pretreatment or contamination", "equation": "CH₃* + H* → CH₄(g)", "surface": "GaN(10-10), with one Si atom in the nearest like top site that isn't bonded to the site: the unreconstructed m-plane. It is clean but for the reacting site. The site is two bonded surface atoms (Ga and N), of which the first bears CH₃ and the second H. In the equation, * marks a group on the surface.", "series": [{"series": "recombinative desorption, as a guest atom changes (reaction: CH₃* + H* → CH₄(g); crystal: GaN; face: (10-10); cover of the other sites: none; at two bonded surface atoms (Ga–CH₃ and N–H))", "what_changes": "a guest atom", "here": "with one Si atom in the nearest like top site that isn't bonded to the site"}, {"series": "recombinative desorption, as the reaction changes (crystal: GaN; face: (10-10); cover of the other sites: none; site: two bonded surface atoms; a guest atom: with one Si atom in the nearest like top site that isn't bonded to the site)", "what_changes": "the reaction", "here": "CH₃* + H* → CH₄(g), at two bonded surface atoms (Ga–CH₃ and N–H)"}], "method": {"slab": "The slab has 6 atomic layers, and was built at the bulk's r²SCAN+rVV10 lattice constants. Its lowest two layers are held, as is the underside's ending of H. The top's reconstruction and cover were chosen, and weren't tested against others. For this record DFT relaxed all but the 48 held atoms of the slab's 117 (Ga₄₇SiCH₂₀N₄₈), in a periodic cell of 12.71 by 10.35 Å at 90° (1.32 nm²) that is 25 Å high.", "dft": "Plane-wave PAW DFT in our DFT code, with a cutoff of 510 eV (around which the plane waves fade out), a 2×2 mesh of k-points shifted from Γ by 0.5 and 0.5 of a step, Gaussian smearing of 0.02 eV and a dipole correction. Each gas is one molecule in a box, at the same cutoff. Structures were converged on r²SCAN+rVV10's own forces, to 0.03 eV/Å unless a doubt says otherwise, by our optimiser, in which a learned potential only chooses the next point. Each energy is then a single point with a search for lower electronic states, magnetic ones included. The values in HSE06-D3(BJ), rev-vdW-DF2, RPBE and ωB97M-V are such single points on r²SCAN+rVV10's structures, and not those methods' own minima or saddles. RPBE has no dispersion term, so can put a state that dispersion binds, as it does a large adsorbed molecule, far too high.", "search": "Paths were searched with the potential PET-MAD (PET-MAD-S 1.6, learned from r²SCAN without spin), with D3(BJ) added. From 1 choice of reacting atoms it relaxed 96 poses with the bonds half made, tried to climb from 2 of them to saddles, and drove the bonds from 10 other starts, and found 12 paths, repeats included. One of the lowest paths was then tried in DFT. Each saddle has a negative curvature in DFT, and was followed down on both sides. A lower path, or another reaction altogether, may exist.", "zero_point_terms": "They are harmonic, from the vibrations of 11 atoms at and around the reacting bonds, with all the others held. Each is for r²SCAN+rVV10's own states, and needn't suit a method whose value is between others.", "warnings": "The optimiser's points go through the program's interface for dynamics, which can warn of a trajectory's energy whenever the search jumps to an unrelated structure. A real change of electronic state at a given structure shows against its single point, and is then listed as a doubt."}, "known_errors": ["This sort of step missed our check against measurements. Against 6 measured barriers to the desorption of H₂ from Si, Ge and diamond, and of HCl and HBr from Ge, with zero-point terms added and the lowest of our mechanisms for each, r²SCAN+rVV10 was off by 0.33 eV on average (15% of their mean size), and too high in 4. On the same structures the error was 0.34 eV (15%) in HSE06-D3(BJ), 0.43 eV (19%) in rev-vdW-DF2, 0.49 eV (21%) in RPBE. Of 8 differences over 0.3 eV between those cases, r²SCAN+rVV10 had the right sign in 8, and was off by 0.63 eV (39%) on average. Most of the references rest on desorption peaks with an assumed prefactor, and are uncertain by about 15%. The largest misses, on diamond, are each for one mechanism. ", "In 94 random steps of this kind, a second search with two to four times the tries found a path more than 0.1 eV lower, or one with no barrier, in 6, where barriers averaged 1.0 eV. Six slower ones hadn't ended, and neither search can find a mechanism that wasn't among its routes.", "On our structures, mostly of non-metals, VASP's single points repeated 133 of r²SCAN+rVV10's barriers to 0.008 eV on average (1% of their mean size), and 159 reaction energies to 0.012 eV (1%). A finer k-mesh moved such values by under 0.01 eV on average (under 1%), and by 0.17 eV at most.", "Energies are electronic ones, extrapolated to no smearing, with no zero-point, thermal or entropy terms and no spin–orbit coupling. They hold for this slab and coverage, and the slab's size wasn't varied for this case."], "reacting_bonds": {"site_and_mechanism": "the two groups join and leave", "bonds_to_form": ["C114–H113"], "bonds_to_break": ["Ga2–C114", "N6–H113"]}, "outcome": "One saddle was found on the path.", "values": [{"quantity": "barrier", "definition": "The energy of the saddle less that of the surface before the step.", "eV": {"r²SCAN+rVV10": 2.38, "HSE06-D3(BJ)": 2.44, "rev-vdW-DF2": 2.33, "RPBE": 2.35, "ωB97M-V": 2.6}, "agreement": "The slab's 4 methods with dispersion span 0.27 eV, or 11% of r²SCAN+rVV10's value.", "zero_point_term_to_add_eV": {"r²SCAN+rVV10": -0.15}}, {"quantity": "reverse barrier", "definition": "The energy of the saddle less that of the path's end.", "eV": {"r²SCAN+rVV10": 1.0, "HSE06-D3(BJ)": 1.0, "rev-vdW-DF2": 1.02, "RPBE": 1.12, "ωB97M-V": 1.14}, "agreement": "The slab's 4 methods with dispersion span 0.14 eV, or 14% of r²SCAN+rVV10's value.", "zero_point_term_to_add_eV": {"r²SCAN+rVV10": -0.11}}, {"quantity": "reaction energy", "definition": "The energy of the products apart less that of the surface before the step. It's negative where the step releases energy. The surface after is the lowest of 2 relaxed forms.", "eV": {"r²SCAN+rVV10": 1.67, "HSE06-D3(BJ)": 1.76, "rev-vdW-DF2": 1.51, "RPBE": 1.11, "ωB97M-V": 1.75}, "agreement": "The slab's 4 methods with dispersion agree on the sign, and span 0.25 eV, or 15% of r²SCAN+rVV10's value. RPBE, without dispersion, has the same sign as r²SCAN+rVV10.", "zero_point_term_to_add_eV": {"r²SCAN+rVV10": -0.08}}, {"quantity": "reaction energy before anything leaves", "definition": "The energy of the path's end less that of the surface before the step.", "eV": {"r²SCAN+rVV10": 1.39, "HSE06-D3(BJ)": 1.45, "rev-vdW-DF2": 1.31, "RPBE": 1.24, "ωB97M-V": 1.46}, "agreement": "The slab's 4 methods with dispersion agree on the sign, and span 0.15 eV, or 11% of r²SCAN+rVV10's value. RPBE, without dispersion, has the same sign as r²SCAN+rVV10.", "zero_point_term_to_add_eV": {"r²SCAN+rVV10": -0.04}}, {"quantity": "desorption energy of what leaves", "definition": "The energy of the products apart less that of the path's end. It includes the surface's relaxation afterwards, and no barrier to it was searched for.", "eV": {"r²SCAN+rVV10": 0.28, "HSE06-D3(BJ)": 0.31, "rev-vdW-DF2": 0.2, "RPBE": -0.12, "ωB97M-V": 0.3}, "agreement": "The slab's 4 methods with dispersion agree on the sign, and span 0.11 eV, or 39% of r²SCAN+rVV10's value. RPBE, without dispersion, has the opposite sign to r²SCAN+rVV10.", "zero_point_term_to_add_eV": {"r²SCAN+rVV10": -0.04}}], "rate_constants": {"about": "log₁₀ of rates in s⁻¹ over one saddle at one site, by harmonic transition-state theory. Each takes its method's energies, and r²SCAN+rVV10's quantum vibrations of the atoms that the zero-point terms cover, with those under 50 cm⁻¹ raised to that. The spread is that of the methods with dispersion. It isn't the whole error, since tunnelling, other paths, anharmonic motion and the other atoms' entropy are left out. None is given where a barrier is too low for the theory, or from a molecule that the method binds by under 3kT. They haven't been checked against measurements, and aren't rates of growth or etching.", "tables": [{"of": "From the surface before the step over the saddle.", "rates": [{"celsius": 700, "log10_per_second": {"r²SCAN+rVV10": 1.5, "HSE06-D3(BJ)": 1.2, "rev-vdW-DF2": 1.8, "RPBE": 1.6, "ωB97M-V": 0.4}, "spread_in_decades": 1.4}, {"celsius": 900, "log10_per_second": {"r²SCAN+rVV10": 3.5, "HSE06-D3(BJ)": 3.2, "rev-vdW-DF2": 3.7, "RPBE": 3.6, "ωB97M-V": 2.6}, "spread_in_decades": 1.1}, {"celsius": 1100, "log10_per_second": {"r²SCAN+rVV10": 4.9, "HSE06-D3(BJ)": 4.7, "rev-vdW-DF2": 5.1, "RPBE": 5.0, "ωB97M-V": 4.1}, "spread_in_decades": 1.0}]}, {"of": "Backwards from the path's end over the saddle. The molecule can desorb instead, so this doesn't rank gases by how readily they react.", "rates": [{"celsius": 700, "log10_per_second": {"r²SCAN+rVV10": null, "HSE06-D3(BJ)": 6.9, "rev-vdW-DF2": null, "RPBE": null, "ωB97M-V": 6.2}}]}]}, "states": {"about": "All of these are r²SCAN+rVV10's, unless a key names another method. An atom's number is its place in the cell, and a bonded neighbour is any atom within about 1.3 times the sum of the covalent radii, which at a saddle can be a mere contact. Energies count from the surface before the step, with any arriving gas far away. An imaginary wavenumber is from DFT's curvature along a direction that the optimiser's model gave, so its size is a lower limit. Stiff vibrations are the harmonic ones above 1300 cm⁻¹, of the atoms around the reacting bonds alone. Atoms' moments are Hirshfeld's. A slab's gap and edges are those of the whole thin slab at its k-points, surface states and underside included, so they aren't the material's own. Those points omit Γ, so they can overstate even the slab's gap, and serve only to compare states. Where a molecule has no bound empty level, its LUMO is a state of its box. The dipole is the whole cell's, and is positive where its positive end is on top.", "in_order": [{"state": "the surface before the step", "is": "a minimum", "energy_eV": 0.0, "lengths_Å": {"C114–H113": 3.0, "Ga2–C114": 1.95, "N6–H113": 1.02}, "stiff_vibrations_per_cm": [1447, 1463, 3021, 3095, 3130, 3448], "bonded_neighbours_Å": {"Ga2": "C114 1.95, N6 1.98, N23 1.99, N22 2.02", "N6": "H113 1.02, Ga26 1.93, Ga27 1.93, Ga2 1.98", "H113": "N6 1.02", "C114": "H115 1.09, H117 1.09, H116 1.09, Ga2 1.95"}, "bader_charges_e": {"Ga2": 1.56, "N6": -1.48, "H113": 0.36, "C114": -0.42}, "moments_muB": {"cell": 1.0, "Si1": 0.58}, "gap_eV": {"r²SCAN+rVV10": 1.33, "HSE06-D3(BJ)": 1.94}, "band_edges_from_the_vacuum_eV": {"r²SCAN+rVV10": {"highest_filled": -4.54, "lowest_empty": -3.21}, "HSE06-D3(BJ)": {"highest_filled": -4.78, "lowest_empty": -2.84}}, "dipole_e_Å": 0.17}, {"state": "the path's start", "is": "a minimum", "energy_eV": 0.0, "lengths_Å": {"C114–H113": 3.01, "Ga2–C114": 1.95, "N6–H113": 1.02}}, {"state": "the saddle", "is": "a saddle", "energy_eV": 2.38, "lengths_Å": {"C114–H113": 1.37, "Ga2–C114": 2.18, "N6–H113": 1.46}, "angles_deg": {"Ga2–C114–H113": 55, "N6–H113–C114": 157}, "imaginary_wavenumber_per_cm": 1512, "stiff_vibrations_per_cm": [1443, 1491, 1704, 2949, 3068, 3139], "bonded_neighbours_Å": {"Ga2": "H113 1.79, N6 1.91, N23 1.92, N22 1.94, C114 2.18", "N6": "Ga26 1.88, Ga27 1.89, Ga2 1.91", "H113": "C114 1.37, Ga2 1.79", "C114": "H116 1.09, H115 1.09, H117 1.10, H113 1.37, Ga2 2.18"}, "bader_charges_e": {"Ga2": 1.65, "N6": -1.62, "H113": 0.35, "C114": -0.47}, "moments_muB": {"cell": 1.0, "Si1": 0.57}, "gap_eV": {"r²SCAN+rVV10": 1.36, "HSE06-D3(BJ)": 1.99}, "dipole_e_Å": 0.24}, {"state": "the path's end", "is": "a minimum", "energy_eV": 1.39, "lengths_Å": {"C114–H113": 1.09, "Ga2–C114": 2.81, "N6–H113": 2.73}, "stiff_vibrations_per_cm": [1329, 1364, 1557, 1566, 2956, 3059, 3103, 3153], "bonded_neighbours_Å": {"Ga2": "N6 1.82, N23 1.91, N22 1.94", "N6": "Ga2 1.82, Ga26 1.88, Ga27 1.88", "H113": "C114 1.09", "C114": "H116 1.09, H115 1.09, H113 1.09, H117 1.10"}, "bader_charges_e": {"Ga2": 1.6, "N6": -1.6, "H113": 0.0, "C114": -0.07}, "moments_muB": {"cell": 1.0, "Si1": 0.57}, "gap_eV": {"r²SCAN+rVV10": 1.35, "HSE06-D3(BJ)": 1.98}, "dipole_e_Å": 0.25}, {"state": "the surface after the step", "is": "a minimum", "bonded_neighbours_Å": {"Ga2": "N6 1.81, N23 1.91, N22 1.93", "N6": "Ga2 1.81, Ga26 1.88, Ga27 1.89"}, "bader_charges_e": {"Ga2": 1.55, "N6": -1.59}, "moments_muB": {"cell": 1.0, "Si1": 0.58}, "gap_eV": {"r²SCAN+rVV10": 1.33, "HSE06-D3(BJ)": 1.95}, "band_edges_from_the_vacuum_eV": {"r²SCAN+rVV10": {"highest_filled": -4.72, "lowest_empty": -3.4}, "HSE06-D3(BJ)": {"highest_filled": -4.95, "lowest_empty": -3.0}}, "dipole_e_Å": 0.07}, {"state": "the leaving gas", "is": "a molecule of CH₄", "lengths_Å": {"C114–H113": 1.09}, "bonded_neighbours_Å": {"H113": "C114 1.09", "C114": "H116 1.09, H113 1.09, H117 1.09, H115 1.09"}, "bader_charges_e": {"H113": -0.01, "C114": 0.02}, "homo_lumo_gap_eV": {"r²SCAN+rVV10": 9.74, "HSE06-D3(BJ)": 10.18}}]}, "structures": {"about": "Positions in Å of the reacting groups and the atoms that hold them, with the vacuum along +z. The slab is periodic in its plane, so two bonded atoms may be printed a cell apart. The minima and saddles are r²SCAN+rVV10's.", "the path's start": "Ga2 4.73 2.51 14.06; N6 4.76 4.49 13.86; N22 3.08 1.97 13.03; N23 6.31 1.92 13.00; Ga26 3.14 5.08 12.99; Ga27 6.39 5.12 13.02; H113 4.75 4.81 14.82; C114 4.78 2.03 15.95; H115 5.67 2.45 16.43; H116 3.90 2.42 16.46; H117 4.79 0.95 16.06", "the saddle": "Ga2 4.73 2.59 13.77; N6 4.76 4.50 13.88; N22 3.06 1.94 13.01; N23 6.34 1.90 12.99; Ga26 3.18 5.09 13.04; Ga27 6.34 5.12 13.08; H113 4.74 3.75 15.13; C114 4.74 2.64 15.94; H115 5.62 2.89 16.53; H116 3.82 2.85 16.50; H117 4.76 1.55 15.81", "the path's end": "Ga2 4.73 2.70 13.69; N6 4.75 4.51 13.88; N22 3.07 1.94 13.03; N23 6.33 1.90 13.01; Ga26 3.18 5.09 13.04; Ga27 6.34 5.12 13.09; H113 4.72 2.88 16.07; C114 4.71 1.82 16.36; H115 5.59 1.63 16.98; H116 3.79 1.63 16.91; H117 4.75 1.11 15.52"}, "run_times": ["relaxations with the learned potential PET-MAD and D3(BJ) (117 atoms): 42 s on 8 vCPUs (AMD EPYC).", "search for the step's paths with the learned potential PET-MAD and D3(BJ) (117 atoms): 1,085 s on 16 vCPUs (AMD EPYC).", "r²SCAN+rVV10 relaxation in our DFT code, with the learned potential PET-MAD choosing the steps, 3 runs (112 to 117 atoms): 598 to 955 s each on 16 vCPUs (Intel Xeon).", "r²SCAN+rVV10 single point in our DFT code, with a search for lower electronic states, 6 runs (112 to 117 atoms): 189 to 690 s each on 16 vCPUs (AMD EPYC, Intel Xeon).", "r²SCAN+rVV10 search for saddles and their ends in our DFT code, with the learned potential PET-MAD choosing the steps (117 atoms): 3,254 s on 16 vCPUs (Intel Xeon).", "r²SCAN+rVV10 relaxation of a molecule in our DFT code, with the learned potential PET-MAD choosing the steps (5 atoms): 47 s on 8 vCPUs (Intel Xeon).", "r²SCAN+rVV10 single point of a molecule in our DFT code, with a search for lower electronic states (5 atoms): 45 s on 8 vCPUs (Intel Xeon).", "rev-vdW-DF2 single point of a molecule in our DFT code, with a search for lower electronic states (5 atoms): 38 s on 8 vCPUs (Intel Xeon).", "RPBE single point of a molecule in our DFT code, with a search for lower electronic states (5 atoms): 10 s on 8 vCPUs (AMD EPYC 9755).", "HSE06-D3(BJ) single point of a molecule in our DFT code, with a search for lower electronic states (5 atoms): 21 s on 8 vCPUs (AMD EPYC 9755).", "ωB97M-V single point of a molecule in our DFT code, with a search for lower electronic states (5 atoms): 103 s on 8 vCPUs (Intel Xeon).", "rev-vdW-DF2 single point in our DFT code, with a search for lower electronic states (117 atoms): 146 s on 16 vCPUs (AMD EPYC).", "RPBE single point in our DFT code, with a search for lower electronic states (117 atoms): 146 s on 16 vCPUs (AMD EPYC).", "HSE06-D3(BJ) single point in our DFT code, with a search for lower electronic states (117 atoms): 27 s on one H100.", "ωB97M-V single point in our DFT code, with a search for lower electronic states (117 atoms): 69 s on one H100.", "rev-vdW-DF2 single points on 3 structures in our DFT code, with a search for lower electronic states (117 atoms): 644 s on 16 vCPUs (Intel Xeon).", "RPBE single points on 3 structures in our DFT code, with a search for lower electronic states (117 atoms): 793 s on 16 vCPUs (Intel Xeon 6975P-C).", "HSE06-D3(BJ) single points on 3 structures in our DFT code, with a search for lower electronic states (117 atoms): 85 s on one H100.", "ωB97M-V single points on 3 structures in our DFT code, with a search for lower electronic states (117 atoms): 203 s on one H100.", "r²SCAN+rVV10 force constants by finite differences in our DFT code, 4 runs (112 to 117 atoms): 1,094 to 3,164 s each on 16 vCPUs (AMD EPYC, Intel Xeon).", "r²SCAN+rVV10 force constants by finite differences in our DFT code (5 atoms): 186 s on 8 vCPUs (AMD EPYC 9755)."]}